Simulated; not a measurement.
{"formula": "CuTe", "space_group": "P-3m1", "property": "optical response and colour of a metal", "method": {"name": "r²SCAN+rVV10", "program": "dft", "known_error": "In our tests on 21 metals, its reflectance near 633 nm missed the measured one by 4 percentage points in the median, but by 19 to 28 in copper, TiN and AuAl₂, and in an earlier test by 38 in VN."}, "notes": ["The spectrum is that of independent particles, without local fields or spin–orbit coupling. The free electrons' damping isn't calculated, but taken as 0.1 eV. The transitions between bands are smeared by 0.1 eV, and their lifetimes, which would smooth peaks and dips, are left out.", "A reflectance is a flat surface's at normal incidence, and the colour is that of its mirror reflection in daylight. They and ε are means over polarisations. The film is free-standing and has that mean ε, and the sunlight is AM1.5G. The sphere is far smaller than the wavelength, and a value for a range is a mean over photon energy. The dip is the lowest clear local minimum from 390 to 750 nm, and its place is only rough.", "r²SCAN+rVV10 puts the filled d bands of Cu too high, so any transitions from them begin too low, in a true metal by some tenths of an eV. Local fields would change ε most for light polarised perpendicular to its layers.", "The lowest plasmon is taken as the first energy at which ε₁ rises through zero with an ε₂ under 2, or under 5 if that zero is sharp. The strongest peak of energy loss can lie far higher."], "values": {"unscreened_plasma_energy_of_free_electrons_eV": 4.68, "least_unscreened_plasma_energy_over_polarisations_eV": 2.62, "polarisation_of_plasmon_and_onset": "across c", "lowest_plasmon_eV": 2.83, "interband_onset_eV": null, "width_of_clear_window_above_plasmon_eV": 0.0, "reflectance_percent": {"450 nm": 29, "550 nm": 44, "633 nm": 55, "650 nm": 58}, "permittivity_at_633_nm": {"ε1": -5.6, "ε2": 4.5}, "dip_in_reflectance": {"wavelength_nm": 420, "reflectance_percent": 15}, "interband_ε2": {"0.5 eV": 18, "0.75 eV": 26, "1 eV": 18, "1.25 eV": 15, "1.5 eV": 11, "2 eV": 3.9, "3 eV": 1.6, "5 eV": 8.8}, "plasmonic_quality_−ε1/ε2_at_633_nm": 1.2, "colour_CIELAB": {"L*": 73, "a*": -2, "b*": 19, "C*": 19}, "sunlight_absorbed_by_an_opaque_piece_percent": 44, "daylight_through_a_10_nm_film_percent": 71, "width_of_hyperbolic_range_eV": 0.55, "absorption_of_a_small_sphere_in_water_um2_per_um3": {"400 to 700 nm": 35, "700 to 1350 nm": 9.2}, "mean_interband_ε2_from_800_to_2500_nm": 18}, "structure": {"cell": {"a": 3.88, "c": 7.199}, "sites": [["Cu", "2d", "1/3", "2/3", 0.0914], ["Te", "2d", "1/3", "2/3", 0.7326]], "relaxed_in": "r²SCAN+rVV10", "starting_structure": "a calculated one from the Alexandria database"}, "ground_state": {"method": "r²SCAN+rVV10", "program": "dft", "energy_above_hull_meV_per_atom": 8, "magnetic_order": "none"}, "notes_on_the_results": {"notes": ["The free electrons' plasma energy is 4.68 eV (5.4 across c and 2.6 along c). The plasmon is given for light polarised across c, where the crystal conducts best. With the transitions between bands, the lowest plasmon lies at 2.83 eV, where that polarisation's ε₁ rises through zero and ε₂, with the free electrons' part, is 1.5. By axis, the lowest plasmons are: 2.83 eV across c and 6.27 eV (a zero at 0.58 eV is too damped) along c.", "Up to 8 eV, the mean ε₂ of the transitions between bands has local peaks of 27 at 0.7 eV, 11 at 4.5 eV and 12 at 5.6 eV. For light polarised across c, the ε₂ of the transitions between bands is already over 1 at 0.3 eV, the lowest energy that is looked at, so no onset is given. It is over 1 at the plasmon, so no clear window, in which it would stay under 1, opens there.", "At 633 nm, by axis, ε is −8.3 + 5.6i across c and −0.11 + 2.3i along c. Depending on the polarisation, it reflects 71% across c and 22% along c, a contrast of 49 points.", "Between 0.5 and 5 eV, a small sphere of it in water absorbs with its most prominent peak at 2.56 eV, where its cross-section for each volume is 71 μm² per μm³ and ε is −2.7 + 2.3i for the polarisation that absorbs most. The sphere's plasmon needs ε₁ near −3.5 and a small ε₂.", "From 2.10 eV to 2.65 eV the crystal is hyperbolic: ε₁ is negative for one polarisation and positive for another, and in both larger in size than ε₂. The loss matters least at 2.12 eV, where ε is −6.1 + 4.5i across c and 1.6 + 1.1i along c. Its lower end is set by the positive ε₁, and just beyond it ε is 1.3 + 1.3i along c. Its upper end is set by the negative ε₁, and just beyond it ε is −1.8 + 1.8i across c.", "The remaining notes are on the crystal's structure and ground state.", "The crystal lies 8 meV per atom above another structure of this formula, a measured one (COD 1526237) in space group Pmmn."]}, "run_times": {"this_property": ["r²SCAN+rVV10 single point with independent-particle optics (4 atoms, 726 k-points, 63 bands, k·p interpolation between the k-points): 49 s on 4 vCPUs (Intel Xeon)."]}}